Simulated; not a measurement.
{"formula": "Y2AlGe3", "space_group": "Pnma", "property": "electric field gradients and quadrupole couplings", "method": {"name": "r²SCAN", "program": "dft", "known_error": "In our tests on 74 crystals, 83 quadrupole couplings of various elements lay typically 10% from the measured ones, and within 25% four times in five, though small ones can be far off."}, "notes": ["The gradients are for atoms at rest. Vzz is the tensor's principal value of largest size. A coupling is the size of eQVzz/h, for the isotope's tabulated quadrupole moment Q (Stone, IAEA, INDC(NDS)-0833, 2021). A site's number counts its element's sites in the structure's order."], "caution": "Some of these results are doubtful; see the notes after them.", "values": {"sites": {"Y1": {"Vzz_1e21_V_per_m2": 1.82, "asymmetry": 0.46}, "Y2": {"Vzz_1e21_V_per_m2": 1.95, "asymmetry": 0.86}, "Al": {"Vzz_1e21_V_per_m2": 0.94, "asymmetry": 0.07, "Vzz_axis": "at 61° to its shortest bond (to Ge)", "isotope": "27Al", "quadrupole_coupling_size_MHz": 3.32, "highest_NQR_line_MHz": 0.994}, "Ge1": {"Vzz_1e21_V_per_m2": -13.1, "asymmetry": 0.45, "isotope": "73Ge", "quadrupole_coupling_size_MHz": 61.9, "highest_NQR_line_MHz": 10.1}, "Ge2": {"Vzz_1e21_V_per_m2": -10.6, "asymmetry": 0.18, "isotope": "73Ge", "quadrupole_coupling_size_MHz": 50.2, "highest_NQR_line_MHz": 8.35}, "Ge3": {"Vzz_1e21_V_per_m2": -1.52, "asymmetry": 0.31, "isotope": "73Ge", "quadrupole_coupling_size_MHz": 7.22, "highest_NQR_line_MHz": 1.19}}}, "structure": {"cell": {"a": 6.803, "b": 4.21, "c": 17.692}, "sites": [["Y", "4c", 0.1751, 0.25, 0.203], ["Y", "4c", 0.1661, 0.25, 0.4137], ["Al", "4c", 0.4484, 0.25, 0.5622], ["Ge", "4c", 0.0267, 0.25, 0.6774], ["Ge", "4c", 0.1374, 0.25, 0.8136], ["Ge", "4c", 0.2475, 0.25, 0.0332]], "relaxed_in": "r²SCAN", "starting_structure": "a calculated one from the Materials Project"}, "ground_state": {"method": "r²SCAN", "program": "dft", "energy_above_hull_meV_per_atom": 6, "magnetic_order": "none"}, "notes_on_the_results": {"notes": ["Among the atoms of Al, Vzz lies along 2 different directions.", "By Löwdin's projections, Al's p orbital along the axis of Vzz holds 0.64 electrons, and the two across it 0.69 each on average. These counts move charge from anions to cations, so they compare only between sites with like neighbours, and to about 0.03 electron. In our tests an imbalance of under 0.2 electron followed the gradient poorly.", "At Y1, Y2, Ge1, Ge2 and Ge3, a coarser mesh of k-points may change the gradient by up to a quarter, or by 0.04 × 10²¹ V/m² where it is small.", "Where the asymmetry is near 1, Vzz's sign and axis say little."]}, "run_times": {"this_property": ["r²SCAN single point with electric field gradients, 2 runs (24 atoms): 18 s (180 k-points) and 29 s (384 k-points) on 16 vCPUs (AMD EPYC).", "r²SCAN single point (24 atoms, 180 k-points): 34 s on 16 vCPUs (AMD EPYC).", "Together these used 22 vCPU-minutes."]}}